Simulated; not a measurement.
{"formula": "Fe3Ni3Pd2", "space_group": "Pmmm", "property": "band gap", "method": {"name": "HSE06, without phonons or spin–orbit coupling", "program": "dft", "known_error": "In our tests HSE06 closed several narrow gaps, of up to 0.3 eV, and an optical one of 0.75 eV. A zero can also be false where the real crystal has a lower symmetry."}, "notes": ["The remaining notes are on the crystal's structure and ground state.", "r²SCAN puts the magnetic metals Cr, Fe and Co too low in energy beside many of their compounds, so one that has been made can seem unstable, most of all where that element is among its competing phases.", "r²SCAN can give a metal moments that are too large, or that the real one lacks, and can choose the wrong order."], "values": {"band_gap_eV": 0.0}, "structure": {"cell": {"a": 3.654, "b": 3.69, "c": 7.3}, "sites": [["Fe", "1a", 0, 0, 0], ["Fe", "2s", 0.5, 0, 0.2539], ["Ni", "1c", 0, 0, 0.5], ["Ni", "1f", 0.5, 0.5, 0], ["Ni", "1h", 0.5, 0.5, 0.5], ["Pd", "2r", 0, 0.5, 0.2533]], "relaxed_in": "r²SCAN", "starting_structure": "a calculated one from the Alexandria database"}, "ground_state": {"method": "r²SCAN", "program": "dft", "energy_above_hull_meV_per_atom": 39, "band_gap_eV": 0.0, "magnetic_order": "ferromagnetic"}, "notes_on_the_results": {"notes": ["Neither spin has a gap at the Fermi level in HSE06."]}, "run_times": {"this_property": ["HSE06 single point with band energies (8 atoms, 144 k-points, bands at 10 k-points, spin-polarised): 51 s on 16 vCPUs (AMD EPYC).", "HSE06 single point (8 atoms, 144 k-points, spin-polarised): 61 s on 16 vCPUs (AMD EPYC).", "Together these used 30 vCPU-minutes."]}}